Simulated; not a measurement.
{"formula": "NiSbO4", "space_group": "I4_1md", "property": "relaxed structure and formation energy", "method": {"name": "r²SCAN+U (U = 2.4 eV on Ni)", "program": "dft", "known_error": "On oxides and halides with a U in our tests, it missed measured formation enthalpies by 0.03 eV per atom and volumes by 1% on average. Its competing phases and elements may have used any of our builds. Put on one zero, their energies agreed within 0.13 meV per atom in nine of ten, but about one magnetic run in fifty ended in another state."}, "notes": ["A learned potential took the relaxation's first steps, and DFT finished it. No distortion of lower symmetry was looked for, except any that an order of spins or orbitals brings, so the crystal may be unstable against one.", "The values with spin–orbit coupling rest on a further run, with no atom moved and the spins started along c. All the others leave it out.", "The hull is built from a list of measured and predicted phases of these elements, in the same method. Most of those were relaxed by a learned potential and then loosely by DFT, which in a few left the potential's cell as it was.", "The energies of the metals with a U, and of O₂, F₂ and Cl₂, each have a shift that is fitted to measured formation enthalpies.", "A label such as O1 counts that element's sites, in the structure's order.", "The formation energy is relative to Ni's fitted energy, rhombohedral Sb and O₂'s fitted energy.", "r²SCAN+U can choose the wrong magnetic order, or give one to a crystal that really has none."], "caution": "Some of these results are doubtful; see the notes after them.", "structure": {"cell": {"a": 6.504, "c": 6.024}, "sites": [["Ni", "4a", 0, 0, 0], ["Sb", "4a", 0, 0, 0.4928], ["O", "8b", 0, 0.1923, 0.7471], ["O", "8b", 0, 0.1922, 0.2408]], "relaxed_in": "r²SCAN+U (U = 2.4 eV on Ni)", "before_relaxation": {"source": "a calculated one, made by putting other elements into a structure from the Materials Project or the Crystallography Open Database and relaxing it with the learned potential PET-OMat", "space_group": "I4_1md", "cell": {"a": 6.614, "c": 6.118}, "sites": [["Ni", "4a", 0, 0, 0], ["Sb", "4a", 0, 0, 0.4928], ["O", "8b", 0, 0.1923, 0.7461], ["O", "8b", 0, 0.1927, 0.2435]]}}, "values": {"formation_energy_eV_per_atom": -1.355, "energy_above_hull_meV_per_atom": 67, "band_gap_eV": 0.0, "states_at_fermi_level_per_eV_per_atom": 0.03, "unenhanced_sommerfeld_coefficient_mJ_per_K2_per_mol_of_atoms": 0.07, "density_g_per_cm3": 6.37, "volume_Å3_per_atom": 10.62, "magnetic_order": "ferromagnetic", "kind_of_order_is_decided_in_this_method": true, "net_moment_μB_per_formula_unit": 1.0, "formation_energy_with_spin_orbit_eV_per_atom": -1.349, "band_gap_with_spin_orbit_eV": 0.0, "states_at_fermi_level_with_spin_orbit_per_eV_per_atom": 0.03, "dimensions_of_bonding": 3, "is_polar": true, "nearest_neighbours_Å": {"Ni–O": 1.91, "Sb–O": 1.97}, "neighbours": {"Ni": "6 O (2 at 1.91, 2 at 1.97 and 2 at 2.00 Å) [NiO₆ octahedron, angles 79 to 100°]", "Sb": "6 O (2 at 1.97, 2 at 1.98 and 2 at 2.00 Å) [SbO₆ octahedron, angles 78 to 101°]", "O1": "1 Ni at 1.97 Å and 2 Sb at 1.98 and 2.00 Å", "O2": "2 Ni at 1.91 and 2.00 Å and 1 Sb at 1.97 Å"}, "shortest_distances_of_other_pairs_Å": {"Ni–Sb": 2.97, "Ni–Ni": 3.58, "Sb–Sb": 3.58}, "lowest_mixture_of_other_formulas": [{"formula": "NiSb2O6", "space_group": "P4_2/mnm", "share_of_atoms": 0.75, "formation_energy_eV_per_atom": -1.619, "structure_is_from": "the Materials Project"}, {"formula": "Ni7O8", "space_group": "Fm-3m", "share_of_atoms": 0.179, "formation_energy_eV_per_atom": -1.166, "structure_is_from": "our own calculations"}, {"formula": "O2", "share_of_atoms": 0.071}], "energy_above_that_mixture_meV_per_atom": 67}, "notes_on_the_results": {"notes": ["The states at the Fermi level are averaged over about 0.1 eV. Its bands overlap so little that this average may be what gives it most of them, so they and the Sommerfeld coefficient are only rough.", "Through its 6 O, Ni shares edges with 2 Sb, and corners with 4 Ni (Ni–O–Ni 132°) and 4 Sb. Through its 6 O, Sb shares edges with 2 Ni, and corners with 4 Ni and 4 Sb (Sb–O–Sb 128°).", "Another structure of this formula, one built by analogy with a form of FeSbO₄, in space group Cmmm, lies 49 meV per atom above the crystal.", "The relaxed crystal is itself among the listed phases, one from Alexandria.", "Occupations of the d shells' natural orbitals, out of 1 for each spin, with U = 2.4 eV on Ni: Ni, majority 1.00 × 2, 0.99, 0.90, 0.80 and minority 1.00 × 2, 0.99, 0.24, 0.20.", "The electrons with a U may settle in several states, and this is the lowest that a search found in this cell.", "It has no gap, as the valence and conduction bands overlap, by at least 0.04 eV.", "With spin–orbit coupling it has no gap, as the valence and conduction bands, of both spins together, overlap by at least 0.04 eV. Without it there is none, as they overlap by at least 0.04 eV. The two overlaps come from different k-points, so a change in them needn't all be the coupling's.", "The crystal comes out as a metal with its U, which suits insulators: a U favours moments, and an order of charges or orbitals that would open a gap can be missed."]}, "run_times": {"relaxation_and_ground_state": ["r²SCAN+U single point, 8 runs (12 atoms): from 6 s (4×4×4 k-mesh, spin-polarised) to 17 s (6×6×6 k-mesh, spin-polarised, light settings) on 4 vCPUs (AMD EPYC), summing to 90 s.", "r²SCAN+U single point, 9 runs (spin-polarised): from 15 s (12 atoms, 9×9×9 k-mesh) to 2.1 min (48 atoms, 180 k-points) on 16 vCPUs (AMD EPYC), summing to 5.0 min.", "r²SCAN+U search for the lowest filling of the orbitals, 2 runs (12 atoms, 3×3×3 k-mesh, spin-polarised, light settings): 10 to 11 s each on 4 vCPUs (AMD EPYC).", "r²SCAN+U relaxation, 5 runs (spin-polarised): from 12 s (12 atoms, 7×7×7 k-mesh, 6 steps) to 2.2 min (48 atoms, 54 k-points, 6 steps) on 16 vCPUs (AMD EPYC), summing to 4.1 min.", "r²SCAN+U single point with band energies, 3 runs (12 atoms, 720 k-points, spin-polarised): from 18 s (bands at 13 k-points) to 66 s (bands at 572 k-points) on 16 vCPUs (AMD EPYC), summing to 1.8 min.", "r²SCAN+U single point with density of states (12 atoms, 192 k-points, 1,536-point k-mesh for the density of states, spin-polarised): 20 s on 16 vCPUs (AMD EPYC).", "r²SCAN+U+SOC single point with density of states (12 atoms, 192 k-points, 1,536-point k-mesh for the density of states): 45 s on 16 vCPUs (AMD EPYC).", "r²SCAN+U+SOC single point with band energies (12 atoms, 192 k-points, bands at 13 k-points): 15 s on 16 vCPUs (AMD EPYC).", "Together these used 3.4 vCPU-hours."]}}